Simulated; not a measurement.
{"formula": "Cs2TaSeCl5", "space_group": "I4mm", "property": "refractive index and optical absorption", "method": {"name": "r²SCAN+rVV10 by independent particles, moved to HSE06's gap, without excitons, local fields, phonons or spin–orbit coupling", "program": "dft", "known_error": "In our tests on 54 crystals with direct gaps over 1.2 eV, it missed the refractive index measured below the gap by 3% on average, while Abbe numbers were about a quarter too high, and absorption near the edge was often only half the measured."}, "notes": ["The onsets share the error of HSE06's gap. We have no test on such crystals, and in our tests on other compounds of early transition metals HSE06 was usually wider than the measured gap, mostly an edge of absorption, by 0.4 to 1.0 eV.", "The remaining notes are on the crystal's structure and ground state.", "The gap of a halide in r²SCAN+rVV10 is typically 25 to 35% too narrow, by our tests.", "With spin–orbit coupling a gap in r²SCAN+rVV10 is usually too narrow, so it needn't be nearer the real one than the gap without."], "caution": "Some of these results are doubtful; see the notes after them.", "structure": {"cell": {"a": 7.261, "c": 10.392}, "sites": [["Cs", "4b", 0, 0.5, 0], ["Ta", "2a", 0, 0, 0.2283], ["Se", "2a", 0, 0, 0.0035], ["Cl", "2a", 0, 0, 0.4763], ["Cl", "8c", 0.2331, 0.2331, 0.2518]], "relaxed_in": "r²SCAN+rVV10", "starting_structure": "a guess, made by putting other elements into another crystal's structure, and relaxing or resizing it with learned potentials"}, "values": {"refractive_index_at_long_wavelengths": 1.96, "electronic_permittivity": 3.83, "refractive_index_at_589_nm": 2.05, "refractive_index_at_589_nm_by_polarisation": {"across c": 1.93, "along c": 2.26}, "birefringence_at_long_wavelengths": 0.229, "birefringence_at_589_nm": 0.326, "abbe_number": 12, "onset_of_direct_absorption_at_1_per_μm_eV": 3.42, "onset_above_band_gap_eV": 0.53, "onset_of_direct_absorption_at_10_per_μm_eV": 3.47, "direct_absorption_at_589_nm_per_μm": 0, "efficiency_of_an_ideal_solar_cell_0.5_μm_thick_by_direct_absorption_percent": 2.2}, "ground_state": {"method": "r²SCAN+rVV10", "program": "dft", "energy_above_hull_meV_per_atom": 0, "magnetic_order": "none"}, "notes_on_the_results": {"notes": ["Every transition is moved up by 0.72 eV, which makes the least direct gap 2.95 eV, as in HSE06. The band gap in HSE06 is 2.89 eV, and without phonons nothing is absorbed between the two.", "The transition across r²SCAN+rVV10's least direct gap, at Γ, is weak: its Kane energy 2|p|²/m is 0.03 eV, as a mean over polarisations (0.05 across c and 0.00 along c). That is summed over the 2 transitions within about 0.03 eV of the lowest. The first transition at that point whose mean Kane energy is 1 eV or more lies 0.52 eV higher.", "Direct absorption that is under 1 per μm, but can still matter in a thick piece, begins at the least direct gap of 2.95 eV.", "Some polarisation reaches 1 per μm at 3.40 eV, and at 3.54 eV all of them do, a spread of 0.14 eV. By axis, it is first reached at 3.54 eV across c and 3.40 eV along c.", "Up to 10 eV, the mean ε₂, smoothed by 0.1 eV, has 5 peaks, of which the lowest in energy and the most prominent are 4.1 at 3.9 eV, 3.9 at 4.9 eV, 2.6 at 6.6 eV and 4.3 at 9.5 eV.", "Sunlight (AM1.5G) offers 2.5 mA/cm² above the band gap of 2.89 eV, of which a film 500 nm thick on a mirror, with no reflection at its front, absorbs 0.9 by direct transitions. With only the radiative loss of a perfect absorber with that gap, a film's efficiency would be 2.2%.", "Spin–orbit coupling, which is left out, narrows the least direct gap by 0.13 eV, and may move the onsets by as much."]}, "run_times": {"this_property": ["HSE06 single point with band energies (9 atoms, 75 k-points, bands at 5 k-points): 45 s on 16 vCPUs (Intel Xeon).", "r²SCAN+rVV10 single point with independent-particle optics (9 atoms, 75 k-points, 95 bands, k·p interpolation between the k-points): 56 s on 4 vCPUs (Intel Xeon).", "r²SCAN+rVV10 single point with independent-particle optics (9 atoms, 75 k-points, 1 k-point for the optics, 23 empty bands): 23 s on 4 vCPUs (Intel Xeon).", "Together these used 17 vCPU-minutes."]}}